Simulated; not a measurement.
{"material": "Sn(100) on TiO₂-ended BaTiO₃(001) (cubic perovskite structure)", "family": "metal films on oxides and halides", "design": {"metal": "Sn(100)", "substrate": "BaTiO3(001):TiO2"}, "interface": "Sn(100) on TiO₂-ended BaTiO₃(001) (cubic perovskite structure)", "metal_structure": "β-tin", "model": "A clean film on a clean face, at 0 K. It is strained to a common cell with at least six of its atoms to a layer, and never to a smaller one or a multiple of that, even where the two lattices match, so it usually meets the face at many different sites. The work of adhesion is the work to part them, or twice the metal's surface energy if that is less. The contact angle follows from it by the Young–Dupré equation.", "method": "r²SCAN+rVV10 with PAW at 450 eV, in the DFT code. The learned potential PET-MAD searched for the face's reconstruction and the film's placing, and DFT relaxed the lowest that it found, with the ceramic's lower half held and the film's outer layers rigid. There is no dipole correction. Each material's crystal and surface energy, and an insulator's band edges, were calculated once beforehand, and aren't among this design's timed runs.", "check_against_measurements": {"summary": "The work of adhesion was compared with published wetting, mostly read at second hand (Harding 1970, Ogino 1973, Li 1992, Gladkikh 2015, and others). Nearly all is of liquid drops, whose works were divided by 0.78, the median ratio of the liquids' measured tensions to the calculated surface energies. On 46 pairs, changes were 0.73 J/m² off, against 0.84 for predicting none, but changes of substrate alone were no better than predicting none, and Fe, Co and Ni on silica came out about 1 J/m² too low. So the least change is supported only for a change of metal. A single contact angle, fitted to all pairs, does better, at 0.60. Pairs that reacted in the laboratory were left out, though some are allowed here, such as Ti on MgO. The angle was not scored, and the height and the barrier are unchecked. Three pairs that were found later, on Y₂O₃ and BaTiO₃, were missed by 0.4 to 0.6 J/m², and leave those figures nearly as they are. Only 16 of the listed crystals were compared, so the rest are unchecked, as are films of Sb, Bi and compounds.", "properties": {"work of adhesion": {"bar": "missed, with an error in a change of 0.73 J/m² where at most 0.45 was allowed, and 73% of signs right where 80% were needed", "least_change_taken_as_resolved": "0.8 J/m²"}}, "failed": {"a work of adhesion's change between two substrates": "an error in a change of 0.68 J/m², against a bar of 0.45 and 0.60 for predicting no change"}}, "warnings": ["A barrier below about 1 eV may be no barrier at all, since r²SCAN's Fermi level stops near its own conduction edge, which lies up to 0.8 eV below HSE06's.", "There is no Hubbard U, and no spin unless the metal is a magnet, so electrons that pass to the oxide's cations are poorly described."], "caution": "Some of these results are doubtful; see the notes after them.", "work_of_adhesion_J_per_m2": 0.7, "work_to_part_J_per_m2": 0.7, "work_to_part_before_sides_relax_J_per_m2": 1.1, "work_to_part_by_PET_MAD_J_per_m2": 0.4, "given_back_as_sides_relax_J_per_m2": {"film": 0.1, "ceramic": 0.3}, "contact_angle_degrees": 79, "metal_surface_energy_J_per_m2": 0.59, "ceramic_surface_energy_mean_of_both_faces_J_per_m2": 1.28, "first_layer_above_highest_ceramic_atom_angstrom": 2.34, "first_layer_to_nearest_ceramic_atom": {"Sn–Ba": {"least_angstrom": 4.52, "mean_angstrom": 4.91, "film_atoms": 10, "film_atoms_near_the_least": 5, "near_means_within_angstrom": 0.35}, "Sn–O": {"least_angstrom": 2.21, "mean_angstrom": 2.72, "film_atoms": 10, "film_atoms_near_the_least": 4, "near_means_within_angstrom": 0.35}, "Sn–Ti": {"least_angstrom": 3.12, "mean_angstrom": 3.26, "film_atoms": 10, "film_atoms_near_the_least": 8, "near_means_within_angstrom": 0.35}}, "in_the_top_angstrom_of_a_cell_of_the_bare_face": "2 O and 1 Ti", "area_angstrom2": 95.2, "film_principal_strains": [0.0457, -0.0168], "angle_as_laid_between_film_shortest_in_plane_bond_and_face_shortest_repeat_degrees": 0.0, "k_mesh": [3, 3, 1], "electron_barrier_with_HSE06_edges_eV": -0.01, "ceramic_HSE06_gap_on_its_mesh_eV": 3.25, "barrier_range_over_the_middle_atoms_eV": 0.5, "barrier_definition": "The bulk's HSE06 conduction edge, lined up on the electrostatic potential at the slab's middle atoms, less the slab's r²SCAN+rVV10 Fermi level. The range is the span of those atoms' line-ups. That span is between single sites of a thin, relaxed slab, and isn't the mean's error. In 173 test designs the innermost atoms alone moved the mean by at most about 0.25 eV.", "bulk_HSE06_and_r2SCAN_edges_seconds_on_16_CPUs": 14, "structure_relaxed_by_PET_MAD": {"cell_angstrom": [[3.982, 7.965, 0.0], [-7.965, 7.965, 0.0], [0.0, 0.0, 32.565]], "elements": ["Ba", "Ba", "Ba", "Ba", "Ba", "Ba", "O", "O", "O", "O", "O", "O", "Ti", "Ti", "Ti", "Ti", "Ti", "Ti", "O", "O", "O", "O", "O", "O", "O", "O", "O", "O", "O", "O", "Ba", "Ba", "Ba", "Ba", "Ba", "Ba", "O", "O", "O", "O", "O", "O", "Ti", "Ti", "Ti", "Ti", "Ti", "Ti", "O", "O", "O", "O", "O", "O", "O", "O", "O", "O", "O", "O", "Ba", "Ba", "Ba", "Ba", "Ba", "Ba", "O", "O", "O", "O", "O", "O", "Ti", "Ti", "Ti", "Ti", "Ti", "Ti", "O", "O", "O", "O", "O", "O", "O", "O", "O", "O", "O", "O", "Sn", "Sn", "Sn", "Sn", "Sn", "Sn", "Sn", "Sn", "Sn", "Sn", "Sn", "Sn", "Sn", "Sn", "Sn", "Sn", "Sn", "Sn", "Sn", "Sn", "Sn", "Sn", "Sn", "Sn", "Sn", "Sn", "Sn", "Sn", "Sn", "Sn", "Sn", "Sn", "Sn", "Sn", "Sn", "Sn", "Sn", "Sn", "Sn", "Sn"], "positions_angstrom": [[-3.976, 3.989, 5.522], [-3.976, 7.972, 5.522], [-3.976, 11.954, 5.522], [-7.959, 7.972, 5.522], [0.006, 3.989, 5.522], [0.006, 7.972, 5.522], [-1.995, 5.97, 5.5], [-1.995, 9.952, 5.5], [-1.995, 13.934, 5.5], [-5.978, 9.952, 5.5], [1.987, 5.97, 5.5], [1.987, 9.952, 5.5], [-1.978, 5.988, 7.386], [-1.978, 9.97, 7.386], [-5.96, 5.988, 7.386], [-5.96, 9.97, 7.386], [2.004, 5.988, 7.386], [-1.978, 2.006, 7.386], [-3.99, 5.969, 7.413], [-3.99, 9.952, 7.413], [-3.99, 13.934, 7.413], [-0.008, 1.987, 7.413], [-0.008, 5.969, 7.413], [-0.008, 9.952, 7.413], [-1.995, 3.974, 7.413], [-1.995, 7.957, 7.413], [-1.995, 11.939, 7.413], [-5.978, 7.957, 7.413], [1.987, 3.974, 7.413], [1.987, 7.957, 7.413], [-3.982, 3.982, 9.457], [-3.982, 7.965, 9.457], [-3.982, 11.947, 9.457], [0.0, 0.0, 9.457], [0.0, 3.982, 9.457], [0.0, 7.965, 9.457], [-1.991, 5.974, 9.457], [-1.991, 9.956, 9.457], [-5.974, 5.974, 9.457], [-5.974, 9.956, 9.457], [1.991, 5.974, 9.457], [-1.991, 1.991, 9.457], [-2.039, 5.918, 11.381], [-2.046, 9.906, 11.368], [-6.029, 5.928, 11.368], [-6.026, 9.905, 11.388], [1.944, 5.918, 11.378], [-2.03, 1.922, 11.377], [-3.944, 5.997, 11.458], [-3.94, 9.99, 11.472], [-3.938, 13.976, 11.465], [0.044, 2.01, 11.459], [0.053, 5.996, 11.475], [0.048, 9.98, 11.454], [-1.957, 4.036, 11.467], [-1.969, 8.017, 11.444], [-1.976, 12.0, 11.466], [-5.942, 8.016, 11.479], [2.019, 4.034, 11.461], [2.016, 8.004, 11.472], [-3.977, 3.966, 13.416], [-3.953, 7.96, 13.472], [-4.003, 11.969, 13.501], [-7.946, 7.953, 13.542], [0.008, 3.942, 13.508], [-0.032, 7.949, 13.451], [-1.989, 6.038, 13.486], [-1.968, 9.945, 13.494], [-5.986, 6.0, 13.52], [-6.001, 10.03, 13.524], [2.048, 5.963, 13.553], [-1.954, 2.001, 13.478], [-2.069, 5.818, 15.356], [-1.93, 10.008, 15.347], [-5.896, 5.891, 15.36], [-5.793, 9.851, 15.394], [1.794, 6.008, 15.411], [-2.054, 1.889, 15.332], [-3.946, 5.998, 15.466], [-3.972, 10.04, 15.405], [-3.785, 14.103, 15.807], [-0.077, 2.007, 15.671], [-0.004, 6.011, 15.416], [0.004, 10.014, 15.439], [-2.002, 4.04, 15.393], [-1.995, 8.108, 15.718], [-1.961, 11.994, 15.429], [-5.86, 8.052, 15.454], [2.054, 4.119, 15.724], [1.954, 8.01, 15.427], [1.89, 16.048, 17.91], [-2.703, 11.208, 18.316], [-3.876, 14.593, 17.918], [-4.13, 17.809, 17.844], [2.657, 12.737, 18.375], [0.461, 9.959, 18.256], [-0.399, 13.152, 18.382], [-1.192, 16.187, 18.252], [-1.745, 19.804, 17.951], [-3.009, 22.776, 18.339], [1.069, 7.253, 21.212], [0.319, 10.42, 21.215], [-0.54, 13.673, 21.251], [-1.344, 16.838, 21.177], [-2.075, 19.936, 21.213], [1.98, 15.403, 21.244], [1.241, 18.476, 21.189], [-3.598, 13.814, 21.204], [-4.398, 16.979, 21.235], [2.839, 12.131, 21.227], [1.839, 16.064, 24.131], [-2.94, 11.285, 24.131], [-3.737, 14.471, 24.131], [-4.533, 17.656, 24.131], [2.635, 12.878, 24.131], [0.445, 9.692, 24.131], [-0.352, 12.878, 24.131], [-1.148, 16.064, 24.131], [-1.945, 19.25, 24.131], [-2.741, 22.435, 24.131], [1.042, 7.302, 27.065], [0.246, 10.488, 27.065], [-0.551, 13.674, 27.065], [-1.347, 16.86, 27.065], [-2.144, 20.046, 27.065], [2.038, 15.267, 27.065], [1.241, 18.453, 27.065], [-3.538, 13.674, 27.065], [-4.334, 16.86, 27.065], [2.834, 12.081, 27.065]]}, "structure_relaxed_by_DFT": {"cell_angstrom": [[3.982, 7.965, 0.0], [-7.965, 7.965, 0.0], [0.0, 0.0, 32.565]], "elements": ["Ba", "Ba", "Ba", "Ba", "Ba", "Ba", "O", "O", "O", "O", "O", "O", "Ti", "Ti", "Ti", "Ti", "Ti", "Ti", "O", "O", "O", "O", "O", "O", "O", "O", "O", "O", "O", "O", "Ba", "Ba", "Ba", "Ba", "Ba", "Ba", "O", "O", "O", "O", "O", "O", "Ti", "Ti", "Ti", "Ti", "Ti", "Ti", "O", "O", "O", "O", "O", "O", "O", "O", "O", "O", "O", "O", "Ba", "Ba", "Ba", "Ba", "Ba", "Ba", "O", "O", "O", "O", "O", "O", "Ti", "Ti", "Ti", "Ti", "Ti", "Ti", "O", "O", "O", "O", "O", "O", "O", "O", "O", "O", "O", "O", "Sn", "Sn", "Sn", "Sn", "Sn", "Sn", "Sn", "Sn", "Sn", "Sn", "Sn", "Sn", "Sn", "Sn", "Sn", "Sn", "Sn", "Sn", "Sn", "Sn", "Sn", "Sn", "Sn", "Sn", "Sn", "Sn", "Sn", "Sn", "Sn", "Sn", "Sn", "Sn", "Sn", "Sn", "Sn", "Sn", "Sn", "Sn", "Sn", "Sn"], "positions_angstrom": [[-3.976, 3.989, 5.522], [-3.976, 7.972, 5.522], [-3.976, 11.954, 5.522], [-7.959, 7.972, 5.522], [0.006, 3.989, 5.522], [0.006, 7.972, 5.522], [-1.995, 5.97, 5.5], [-1.995, 9.952, 5.5], [-1.995, 13.934, 5.5], [-5.978, 9.952, 5.5], [1.987, 5.97, 5.5], [1.987, 9.952, 5.5], [-1.978, 5.988, 7.386], [-1.978, 9.97, 7.386], [-5.96, 5.988, 7.386], [-5.96, 9.97, 7.386], [2.004, 5.988, 7.386], [-1.978, 2.006, 7.386], [-3.99, 5.969, 7.413], [-3.99, 9.952, 7.413], [-3.99, 13.934, 7.413], [-0.008, 1.987, 7.413], [-0.008, 5.969, 7.413], [-0.008, 9.952, 7.413], [-1.995, 3.974, 7.413], [-1.995, 7.957, 7.413], [-1.995, 11.939, 7.413], [-5.978, 7.957, 7.413], [1.987, 3.974, 7.413], [1.987, 7.957, 7.413], [-3.982, 3.982, 9.457], [-3.982, 7.965, 9.457], [-3.982, 11.947, 9.457], [0.0, 0.0, 9.457], [0.0, 3.982, 9.457], [0.0, 7.965, 9.457], [-1.991, 5.974, 9.457], [-1.991, 9.956, 9.457], [-5.974, 5.974, 9.457], [-5.974, 9.956, 9.457], [1.991, 5.974, 9.457], [-1.991, 1.991, 9.457], [-2.014, 5.94, 11.378], [-2.014, 9.925, 11.369], [-6.003, 5.952, 11.364], [-5.993, 9.93, 11.384], [1.97, 5.942, 11.376], [-2.0, 1.947, 11.374], [-3.972, 5.983, 11.45], [-3.974, 9.973, 11.459], [-3.963, 13.959, 11.451], [0.013, 1.994, 11.446], [0.027, 5.982, 11.465], [0.015, 9.966, 11.443], [-1.977, 4.014, 11.454], [-1.989, 7.994, 11.433], [-1.995, 11.979, 11.457], [-5.964, 7.993, 11.466], [1.997, 4.012, 11.448], [1.996, 7.983, 11.459], [-3.983, 3.966, 13.404], [-3.963, 7.96, 13.458], [-4.002, 11.96, 13.475], [-7.952, 7.955, 13.517], [0.0, 3.95, 13.484], [-0.029, 7.949, 13.441], [-1.992, 6.034, 13.47], [-1.989, 9.94, 13.473], [-6.002, 6.005, 13.509], [-6.014, 10.02, 13.505], [2.049, 5.964, 13.528], [-1.974, 2.0, 13.462], [-2.068, 5.833, 15.331], [-1.933, 9.988, 15.324], [-5.917, 5.892, 15.339], [-5.821, 9.872, 15.364], [1.823, 5.984, 15.38], [-2.039, 1.897, 15.312], [-3.956, 6.002, 15.425], [-3.993, 10.023, 15.379], [-3.833, 14.086, 15.766], [-0.098, 2.02, 15.625], [0.005, 5.995, 15.379], [-0.024, 10.012, 15.416], [-2.019, 4.034, 15.362], [-1.997, 8.073, 15.649], [-1.98, 11.997, 15.387], [-5.895, 8.052, 15.443], [2.035, 4.09, 15.637], [1.954, 8.011, 15.393], [1.948, 16.051, 17.88], [-2.779, 11.138, 18.22], [-3.888, 14.737, 17.88], [-4.12, 17.907, 17.851], [2.653, 12.778, 18.258], [0.56, 9.814, 18.174], [-0.41, 12.919, 18.337], [-1.076, 15.938, 18.185], [-1.699, 19.728, 17.936], [-2.936, 22.619, 18.32], [1.132, 7.285, 21.148], [0.337, 10.426, 21.092], [-0.524, 13.702, 21.149], [-1.314, 16.801, 21.067], [-2.05, 19.975, 21.052], [2.014, 15.4, 21.092], [1.235, 18.473, 21.081], [-3.578, 13.827, 21.021], [-4.345, 17.018, 21.069], [2.861, 12.148, 21.105], [1.853, 16.075, 24.05], [-2.926, 11.296, 24.05], [-3.722, 14.482, 24.05], [-4.519, 17.668, 24.05], [2.649, 12.889, 24.05], [0.459, 9.703, 24.05], [-0.337, 12.889, 24.05], [-1.134, 16.075, 24.05], [-1.93, 19.261, 24.05], [-2.727, 22.447, 24.05], [1.056, 7.314, 26.984], [0.26, 10.5, 26.984], [-0.536, 13.685, 26.984], [-1.333, 16.871, 26.984], [-2.13, 20.057, 26.984], [2.052, 15.278, 26.984], [1.256, 18.464, 26.984], [-3.523, 13.686, 26.984], [-4.32, 16.871, 26.984], [2.849, 12.092, 26.984]]}, "notes_on_the_results": {"known_limit": "The size of a negative barrier is unsure. Such a value says only that this method finds no barrier, with r²SCAN+rVV10's Fermi level above even HSE06's bulk conduction edge. Electrons can then enter the ceramic and bend its bands over 1 to 3 nm, so the value depends on the depth at which it's read, which here is the middle of a thin slab. On TiO₂ and titanates, and less so on NaTaO₃ and WO₃, a negative value may come more from the line-up than from bending, as it depends on which atoms place the edge. Which atoms place the edge correctly wasn't established.", "warnings": ["The ceramic's top, from which the height is taken, is at its highest O, and 0.32 Å above the bare face's. Of the atoms in its outer 1 Å, 4 of 12 O have risen by 0.19 to 0.33 Å. The rest have kept their heights within 0.1 Å."]}, "run_times": ["search of a film's placings with PET-MAD (130 atoms): 172 s on 16 vCPUs (Intel Xeon).", "r²SCAN+rVV10 relaxation of a slab, 5 runs (40 to 130 atoms): 86 to 715 s each on 16 vCPUs (AMD EPYC, Intel Xeon).", "r²SCAN+rVV10 levels of a slab (130 atoms): 151 s on 16 vCPUs (Intel Xeon)."]}